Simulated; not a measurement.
{"formula": "MnAu8Al2", "space_group": "P-1", "property": "relaxed structure and formation energy", "method": {"name": "r²SCAN", "program": "our DFT code", "known_error": "On magnetic metals in our tests, it missed measured formation enthalpies by 0.08 eV per atom and volumes by 2% on average. Its competing phases and elements may have used any of our builds. Put on one zero, their energies agreed within 0.13 meV per atom in nine of ten, but about one magnetic run in fifty ended in another state."}, "notes": ["A learned potential took the relaxation's first steps, and DFT finished it. No distortion of lower symmetry was looked for, except any that an order of spins or orbitals brings, so the crystal may be unstable against one.", "The values with spin–orbit coupling rest on a further run, with no atom moved and the spins started along c. All the others leave it out. In our tests on six compounds, our DFT code and VASP differed by 0.01 eV per atom on average in the coupling's effect on the formation energy.", "The hull is built from a list of measured and predicted phases of these elements, in the same method. Most of those were relaxed by a learned potential and then loosely by DFT, which in a few left the potential's cell as it was.", "In our tests the cohesive energies of 22 transition metals missed by 0.4 eV per atom on average, and a compound carries its elements' errors in proportion.", "The states at the Fermi level are averaged over about 0.1 eV.", "A label such as Au1 counts that element's sites, in the structure's order.", "The formation energy is relative to antiferromagnetic δ-Mn (lower in r²SCAN than its usual form), fcc Au and fcc Al.", "Our list of phases has no other structure of this formula, so none was compared.", "r²SCAN can give a metal moments that are too large, or that the real one lacks, and can choose the wrong order."], "caution": "Some of these results are doubtful; see the notes after them.", "values": {"formation_energy_eV_per_atom": -0.242, "energy_above_hull_meV_per_atom": 25, "cohesive_energy_eV_per_atom": 3.68, "band_gap_eV": 0.0, "states_at_fermi_level_per_eV_per_atom": 0.26, "unenhanced_sommerfeld_coefficient_mJ_per_K2_per_mol_of_atoms": 0.61, "density_g_per_cm3": 14.68, "volume_Å3_per_atom": 17.32, "magnetic_order": "ferromagnetic", "kind_of_order_is_decided_in_this_method": false, "net_moment_μB_per_formula_unit": 4.61, "formation_energy_with_spin_orbit_eV_per_atom": -0.253, "band_gap_with_spin_orbit_eV": 0.0, "states_at_fermi_level_with_spin_orbit_per_eV_per_atom": 0.26, "dimensions_of_bonding": 3, "is_polar": false, "nearest_neighbours_Å": {"Au–Al": 2.56, "Mn–Au": 2.79}, "neighbours": {"Mn": "10 Au at 2.79 to 2.89 Å", "Au1": "2 Al at 2.58 and 2.64 Å, 1 Mn at 2.79 Å and 8 Au at 2.84 to 3.07 Å", "Au2": "3 Al (1 at 2.64, 1 at 2.67 and 1 at 2.68 Å), 1 Mn at 2.83 Å and 8 Au at 2.90 to 3.12 Å", "Au3": "2 Al at 2.56 and 2.60 Å, 1 Mn at 2.80 Å and 7 Au at 2.85 to 3.02 Å", "Au4": "1 Al at 2.71 Å, 9 Au at 2.85 to 3.12 Å and 2 Mn at 2.89 Å", "Al": "8 Au at 2.56 to 2.71 Å"}, "shortest_distances_of_other_pairs_Å": {"Al–Al": 3.95}, "lowest_mixture_of_other_formulas": [{"formula": "MnAu4Al", "space_group": "C2/m", "share_of_atoms": 0.545, "formation_energy_eV_per_atom": -0.311, "structure_is_by_analogy": true}, {"formula": "Au4Al", "space_group": "P2_13", "share_of_atoms": 0.455, "formation_energy_eV_per_atom": -0.212, "structure_is_from": "the Materials Project"}], "energy_above_that_mixture_meV_per_atom": 25}, "structure": {"cell": {"a": 4.869, "b": 6.018, "c": 7.426, "alpha": 108.91, "beta": 106.73, "gamma": 97.99}, "sites": [["Mn", "1a", 0, 0, 0], ["Au", "2i", 0.1813, 0.9608, 0.3788], ["Au", "2i", 0.2154, 0.447, 0.3392], ["Au", "2i", 0.2956, 0.6431, 0.0429], ["Au", "2i", 0.3723, 0.8608, 0.7642], ["Al", "2i", 0.2637, 0.3762, 0.679]], "relaxed_in": "r²SCAN", "before_relaxation": {"source": "a calculated one from the Alexandria database", "space_group": "P-1", "cell": {"a": 4.911, "b": 6.133, "c": 7.477, "alpha": 109.31, "beta": 107.91, "gamma": 97.36}, "sites": [["Mn", "1a", 0, 0, 0], ["Au", "2i", 0.18, 0.9583, 0.3773], ["Au", "2i", 0.2175, 0.4448, 0.3354], ["Au", "2i", 0.2956, 0.643, 0.0419], ["Au", "2i", 0.3711, 0.8618, 0.7649], ["Al", "2i", 0.2577, 0.3753, 0.6737]]}}, "notes_on_the_results": {"notes": ["The magnetic order is undecided, since the lowest states are too close to rank with confidence."]}, "run_times": {"relaxation_and_ground_state": ["The learned potential PET-OMat, first guess at the structure, which DFT may not use (11 atoms): 9 s on 4 vCPUs (AMD EPYC).", "Our DFT code, r²SCAN single point (11 atoms, 60 k-points, spin-polarised): 26 s on 4 vCPUs (AMD EPYC).", "Our DFT code, r²SCAN single point, 16 runs (spin-polarised): from 18 s (11 atoms, 240 k-points, light settings) to 66 s (44 atoms, 60 k-points, light settings) on 16 vCPUs (AMD EPYC), summing to 9.5 min.", "Our DFT code, r²SCAN relaxation, 4 runs (spin-polarised, 5 steps): from 41 s (11 atoms, 210 k-points) to 1.7 min (22 atoms, 280 k-points) on 16 vCPUs (AMD EPYC), summing to 5.0 min.", "Our DFT code, r²SCAN single point with band energies, 2 runs (11 atoms, 560 k-points, bands at 332 k-points, spin-polarised): 70 to 76 s each on 16 vCPUs (AMD EPYC).", "Our DFT code, r²SCAN single point with density of states (11 atoms, 96 k-points, 768-point k-mesh for the density of states, spin-polarised): 24 s on 16 vCPUs (AMD EPYC).", "Our DFT code, r²SCAN+SOC single point with density of states (11 atoms, 96 k-points, 768-point k-mesh for the density of states): 2.1 min on 16 vCPUs (AMD EPYC).", "Together these used 5.2 vCPU-hours."]}}